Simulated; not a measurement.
{"formula": "ZrCuGeAs", "space_group": "P4/nmm", "property": "Seebeck coefficient against doping and temperature", "of": {"carriers": "electrons"}, "method": {"name": "Boltzmann equation at a constant relaxation time, on r²SCAN's bands with spin–orbit coupling", "program": "The DFT code and BoltzTraP2 26.3.1", "known_error": "In our tests on six undoped semimetals at 300 K, it had the wrong sign in four, and missed the measured coefficients by 9 to 177 μV/K. In later tests with the DFT code on ScAs and WSi₂, whose bands overlap by over 1 eV, it had the right signs, and missed their small coefficients by up to 7 μV/K. Our only test on a doped crystal whose bands overlap by over 0.1 eV in r²SCAN was Cu₃SbSe₄, which is really a semiconductor, and there it missed measured coefficients by up to 340 μV/K. Our checks add no k-points between the lines that a note describes, so a value can occasionally be off by several times what they show, above all where many bands cross near an edge, as in a supercell."}, "notes": ["Each mass is that of one parabolic band with as many electrons and the same conductivity or Seebeck coefficient. Those are of the electrons alone, and count the undoped crystal's own among them.", "The values without an axis are for grains of all orientations side by side.", "While one sign of carrier conducts, the coefficient depends on how the relaxation time changes with energy, and not on its length. The second set of values has scattering in proportion to the density of states, which in doped crystals missed measurements by more, nearly always falling short, and sometimes had the wrong sign. Among undoped semimetals it had the measured sign in CoSi, NbP, NbAs, TaAs and ScAs, but on r²SCAN's bands not in Fe₂VAl.", "Doping only moves the Fermi level in the static crystal's bands, which is crude at 10²¹ per cm³. Phonon drag and polarons are left out, and whether the crystal can be so doped or so heated isn't calculated."], "caution": "Some of these results are doubtful; see the notes after them.", "structure": {"origin_choice": 2, "cell": {"a": 3.711, "c": 9.67}, "sites": [["Zr", "2c", 0.25, 0.25, 0.2733], ["Cu", "2a", 0.75, 0.25, 0], ["Ge", "2b", 0.75, 0.25, 0.5], ["As", "2c", 0.25, 0.25, 0.8263]], "relaxed_in": "r²SCAN", "starting_structure": "a calculated one from the Materials Project"}, "values": {"net_doping_per_cm3": [1e+18, 1e+19, 1e+20, 1e+21], "seebeck_coefficient_microvolt_per_K": {"300 K": [-8, -8, -8, -5], "600 K": [-16, -16, -15, -14], "900 K": [-16, -16, -17, -22]}, "seebeck_coefficient_with_scattering_by_density_of_states_microvolt_per_K": {"300 K": [3, 3, 4, 11], "600 K": [6, 6, 7, 17], "900 K": [9, 9, 10, 19]}, "seebeck_coefficient_by_axis_microvolt_per_K": {"a": {"300 K": [-9, -9, -8, -4], "600 K": [-17, -17, -16, -13], "900 K": [-17, -17, -18, -21]}, "c": {"300 K": [-4, -4, -4, -11], "600 K": [-8, -8, -9, -23], "900 K": [-10, -10, -12, -32]}}, "conductivity_over_relaxation_time_1e18_per_ohm_m_s": {"300 K": [190, 190, 190, 210], "600 K": [190, 190, 190, 210], "900 K": [190, 190, 190, 210]}, "conductivity_over_relaxation_time_by_axis_1e18_per_ohm_m_s": {"a": {"300 K": [260, 260, 260, 280], "600 K": [250, 250, 250, 280], "900 K": [250, 250, 250, 280]}, "c": {"300 K": [62, 62, 62, 69], "600 K": [63, 63, 64, 71], "900 K": [66, 66, 67, 74]}}, "undoped_seebeck_coefficient_microvolt_per_K": {"300 K": -8, "600 K": -16, "900 K": -16}, "undoped_seebeck_coefficient_with_scattering_by_density_of_states_microvolt_per_K": {"300 K": 3, "600 K": 6, "900 K": 9}, "undoped_seebeck_coefficient_by_axis_microvolt_per_K": {"a": {"300 K": -9, "600 K": -17, "900 K": -17}, "c": {"300 K": -4, "600 K": -8, "900 K": -10}}, "undoped_conductivity_over_relaxation_time_1e18_per_ohm_m_s": {"300 K": 190, "600 K": 190, "900 K": 190}, "undoped_conductivity_over_relaxation_time_by_axis_1e18_per_ohm_m_s": {"a": {"300 K": 260, "600 K": 250, "900 K": 250}, "c": {"300 K": 62, "600 K": 63, "900 K": 66}}, "undoped_carriers_of_each_sign_per_cm3": {"300 K": 4.6e+20, "600 K": 5.2e+20, "900 K": 6.1e+20}, "fermi_level_above_the_conduction_band_bottom_eV": {"300 K": [0.21, 0.21, 0.22, 0.33], "600 K": [0.2, 0.2, 0.21, 0.32], "900 K": [0.19, 0.19, 0.2, 0.31]}, "conductivity_mass_in_electron_masses": {"300 K": [0.12, 0.12, 0.13, 0.2], "600 K": [0.14, 0.15, 0.15, 0.22], "900 K": [0.18, 0.18, 0.18, 0.24]}, "seebeck_mass_in_electron_masses": {"300 K": [0.74, 0.74, 0.73, 0.71], "600 K": [0.83, 0.83, 0.82, 0.85], "900 K": [0.9, 0.9, 0.9, 0.94]}, "highest_power_factor_over_relaxation_time_1e10_W_per_m_K2_s": {"300 K": null, "600 K": 4.6, "900 K": 10}, "doping_at_that_power_factor_per_cm3": {"300 K": null, "600 K": 1e+17, "900 K": 1e+21}, "seebeck_coefficient_at_that_power_factor_microvolt_per_K": {"300 K": null, "600 K": -16, "900 K": -22}, "overlap_of_these_bands_eV": 0.55}, "ground_state": {"method": "r²SCAN", "program": "dft", "energy_above_hull_meV_per_atom": 2, "magnetic_order": "none"}, "notes_on_the_results": {"notes": ["The undoped crystal's own electrons and holes change the coefficient by 10 μV/K or more up to 10²¹ per cm³ at 300 K, up to 10²¹ at 600 K and up to 10²¹ at 900 K, and the second set's often at heavier doping and lower temperature too. Those values hang on the overlap, and on giving electrons and holes the same relaxation time. r²SCAN can close a real gap.", "The bands have an overlap of 0.55 eV, against an overlap of 0.50 eV without spin–orbit coupling. A narrow gap or an overlap can change much with the method, and these results with it.", "Within 0.3 eV of their bottom, the conduction bands have minima at a point near k = (0.32, 0.15, 0) (8 valleys), at a point near k = (0.42, 0.06, 0) (8 valleys, 0.04 eV higher) and at Z (one valley, 0.21 eV higher). Here k is in the reciprocal axes of the conventional cell. Valleys with a barrier of under 15 meV between them count as one. Where two bands cross, the interpolation can make the crossing look like a valley.", "The sums count the calculated bands' states within 1.2 eV of the band edges, with BoltzTraP2's limit on the Fermi function's argument (fd._FD_XMAX) set to 60. For the second set, our script finds the mean squared velocity at each energy in bins of 0.005 meV, on up to eight randomly shifted k-meshes.", "BoltzTraP2 interpolated the bands from 1,712 k-points that symmetry leaves distinct, and misses further points near the edges by about 7 meV. The crystal's lattice planes lie up to 9.7 Å apart, so each k-point near a band edge was put on a line of 12 across the zone, at right angles to those planes. As a check, the sums were repeated with lines of half as many, and with a Fourier series that is smoother from one line to the next, and on a coarser mesh of the interpolated bands, each time with other random shifts. That changes the given tables of Seebeck coefficients and conductivities by 2% or less, with a coefficient's size taken as at least 86 μV/K and at most 500. Any that it changes by over 5%, or doesn't give, is null, as is an axis's coefficient wherever its conductivity is. So is any mass or power factor that rests on one, or itself changes by over 10%, or whose best doping isn't settled.", "If the real crystal has a gap, even HSE06 may leave it too narrow or closed, since the structure was relaxed without one, which can move the bonds that set it.", "The undoped values hang on the overlap, and the coefficient above all on the assumption that electrons and holes have the same relaxation time. At 300, 600 and 900 K the two sets disagree even in its sign, so the bands alone don't settle it.", "The highest power factor is sought among the dopings of 10¹⁷ to 10²¹ per cm³ that give the coefficient the carriers' own sign, and leave the Fermi level within 0.5 eV of the overlap. At 600 and 900 K it is still rising at one of those limits. At 600 and 900 K its coefficient is under 100 μV/K in size, so the carriers' own conduction of heat would leave a poor thermoelectric."]}, "run_times": {"this_property": ["r²SCAN+SOC single point with band energies, 4 runs (8 atoms, 384 k-points): from 15 s (bands at 40 k-points) to 46 s (bands at 256 k-points) on 16 vCPUs (AMD EPYC), summing to 2.0 min.", "r²SCAN+SOC single point with band energies, 5 runs (8 atoms, 384 k-points): from 89 s (bands at 206 k-points) to 2.7 min (bands at 205 k-points) on 4 vCPUs (Intel Xeon), summing to 11 min.", "BoltzTraP2, band interpolation and Boltzmann transport, 4 runs (8 atoms, 7 bands): from 34 s to 72 s (both of those: 1,712 irreducible k-points) on 4 vCPUs (AMD EPYC), summing to 3.8 min.", "BoltzTraP2, band interpolation and search for valleys (8 atoms, 7 bands, 690 irreducible k-points): 22 s on 4 vCPUs (AMD EPYC).", "Together these used 91 vCPU-minutes."]}}